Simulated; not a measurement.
{"formula": "Ca3FeAlSi3O12", "space_group": "Ia-3", "property": "Bader charges", "method": {"name": "r²SCAN+U (U = 2.5 eV on Fe), with Bader's analysis of the density", "program": "our DFT code", "known_error": "In our tests on over 100 crystals, our DFT code's and VASP's mean charges of an element differed by 0.01 e in the median, and by about 0.3 e at most, in perchlorates, where our DFT code's match a calculation with all the electrons."}, "notes": ["Sites are numbered by element in the order of the structure's list, and are given only where an element's atoms differ by 0.05 e or more.", "A Bader charge is not an oxidation state: in a salt it's usually smaller, and in an alloy it also counts how the atoms share the space.", "Our own script averages the atoms' charges, and gives any maximum of the density on a bond between two like atoms of a non-metal or metalloid to those atoms.", "The remaining notes are on the crystal's structure and ground state.", "In our tests on oxides, the gap in r²SCAN with a U missed measured ones by 0.5 eV on average, and was about as often too wide as too narrow.", "r²SCAN+U can choose the wrong magnetic order, or give one to a crystal that really has none."], "structure": {"cell": {"a": 11.958}, "sites": [["Ca", "24d", 0.1226, 0, 0.25], ["Fe", "8a", 0, 0, 0], ["Al", "8b", 0.25, 0.25, 0.25], ["Si", "24d", 0.3707, 0, 0.25], ["O", "48e", 0.0423, 0.0494, 0.6555], ["O", "48e", 0.0985, 0.2054, 0.2855]], "relaxed_in": "r²SCAN+U (U = 2.5 eV on Fe)", "starting_structure": "a calculated one from the Materials Project"}, "values": {"mean_charges_e": {"Ca": 1.61, "Fe": 2.0, "Al": 2.61, "Si": 3.3, "O": -1.61}, "charges_of_unlike_sites_e": {"O1": -1.56, "O2": -1.66}, "mean_basin_volumes_Å3": {"Ca": 10.9, "Fe": 7.4, "Al": 3.3, "Si": 2.9, "O": 13.5}}, "ground_state": {"method": "r²SCAN+U", "program": "our DFT code", "energy_above_hull_meV_per_atom": 3, "magnetic_order": "antiferromagnetic"}, "run_times": {"this_property": ["Our DFT code, r²SCAN+U single point with Bader charges (160 atoms, 32 k-points, spin-polarised): 4.2 min on 16 vCPUs (AMD EPYC)."]}}